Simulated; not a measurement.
{"formula": "AgAuIn2O4", "space_group": "P-6m2", "property": "point defect", "of": {"defect": "F on O's site", "site": ["O", "2g", 0, 0, 0.1667]}, "method": {"name": "r²SCAN supercell at one k-point, searched from several starting structures in PBEsol, corrected for its size, and set against HSE06's band edges", "program": "VASP 6.6.1, with our DFT code for the band edges and the permittivity, and pydefect 0.10.1 for the correction", "known_error": "Twenty donors' levels were 0.15 eV from measured ones on average, but the seven deeper than 0.1 eV were 0.4 off and the worst 1.4; formation energies were 0.5 eV off for Schottky and Frenkel pairs, nearly all in halides, and a like calculation of neutral oxygen vacancies was 0.8 eV off; those tests had no host whose gap r²SCAN closes."}, "notes": ["The remaining notes are on the crystal's structure and ground state.", "r²SCAN puts Cu's and Ag's filled d levels too high, so such a compound's gap is typically 0.8 to 1.5 eV too narrow, and can close."], "caution": "Some of these results are doubtful; see the notes after them.", "values": {"stable_charges": null, "transition_levels": null, "formation_energy_with_fermi_level_at_valence_band_top_eV": null, "formation_energy_with_fermi_level_in_mid_gap_eV": null}, "structure": {"cell": {"a": 3.301, "c": 12.506}, "sites": [["Ag", "1a", 0, 0, 0], ["Au", "1d", "1/3", "2/3", 0.5], ["In", "2i", "2/3", "1/3", 0.2519], ["O", "2g", 0, 0, 0.1667], ["O", "2h", "1/3", "2/3", 0.336]], "relaxed_in": "r²SCAN", "starting_structure": "a calculated one from the Open Quantum Materials Database"}, "ground_state": {"method": "r²SCAN", "program": "our DFT code", "energy_above_hull_meV_per_atom": 19, "magnetic_order": "none"}, "notes_on_the_results": {"notes": ["Charges from +1 to −1 were calculated, in a supercell of 72 atoms whose images lie 9.9 Å apart. There, at one mean-value k-point, away from Γ, VASP relaxed eleven defect structures with PBEsol, and then, with r²SCAN, the best at each charge that the defect held. A relaxation stops, often at its first step in the second functional, once it is predicted to gain under 4 meV more in the first or 8 meV in the second, and that gain is counted. One that runs out of steps may have up to 50 meV left. The size correction (after Kumagai and Oba) uses a static permittivity of 7.4 to 8.8 by axis, from our DFT code's perturbation theory with r²SCAN. That functional gives this crystal next to no gap, so the permittivity is a rough one, from a coarse k-mesh that avoids the points of high symmetry, and with the response to a field in HSE06. Of two sites it is on the one that is lowest at a charge of +1, by 0.16 eV in PBEsol. Its other charges were started only there, and on another site its levels may differ.", "The band edges are HSE06's, by our DFT code, 0.7 eV apart. Aligned by the mean electrostatic potential, HSE06's valence-band top lies 0.47 eV below r²SCAN's, and its conduction-band bottom 0.23 eV above r²SCAN's, whose gap is 0.03 eV with the supercell's settings. Since its bands meet or nearly do, r²SCAN's edges needn't be the same states as HSE06's, so whatever rests on them is rough. Spin–orbit coupling is left out, and may narrow that gap by up to a few tenths of an eV. Unless it is said below, a deep level stays put while those edges move, so its depth changes by that edge's shift.", "The defect's levels aren't settled, since at every charge that was calculated some of the charge was in a band, and not on the defect.", "These further numbers aren't settled. A state at a charge of −1 isn't counted, since some of the charge is in a band. r²SCAN has only that state, and so no level. The formation energy in mid-gap is then 3.05 eV, under the conditions of growth that favour the defect most.", "The remaining notes are on the crystal's structure and ground state.", "Spin–orbit coupling takes the ground state's density of states at the Fermi level from 0.02 to 0.11 per eV per atom."]}, "run_times": {"this_property": ["Our DFT code, r²SCAN single point (8 atoms, 98 k-points): 6 s on 4 vCPUs (AMD EPYC).", "Our DFT code, HSE06 single point with band energies (8 atoms, 192 k-points, bands at 4 k-points): 58 s on 16 vCPUs (AMD EPYC).", "Our DFT code, HSE06 single point (8 atoms, 192 k-points): 23 s on 16 vCPUs (AMD EPYC).", "Our DFT code, r²SCAN single point with band energies (8 atoms, 243 k-points, bands at 4 k-points): 11 s on 4 vCPUs (AMD EPYC).", "Our DFT code, r²SCAN DFPT permittivity and Born charges with their ground state (8 atoms, 98 k-points): 4.7 min on 4 vCPUs (AMD EPYC).", "Our DFT code, HSE06 DFPT permittivity and Born charges with their ground state (8 atoms, 98 k-points): 16 min on 16 vCPUs (AMD EPYC).", "Our DFT code, r²SCAN DFPT Γ-point phonons with their ground state (8 atoms, 98 k-points): 22 min on 4 vCPUs (AMD EPYC).", "pydefect, finite-size charge corrections, 10 runs: 3 to 4 s each on 4 vCPUs (AMD EPYC), summing to 34 s.", "Its runs, timed or not, include those on the perfect crystal, and any on an element, but not those behind its hull of competing phases."]}}